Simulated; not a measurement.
{"formula": "Pd4Pt4Bi", "space_group": "I4/mmm", "property": "Bader charges", "method": {"name": "r²SCAN, with Bader's analysis of the density", "program": "our DFT code", "known_error": "In our tests on over 100 crystals, our DFT code's and VASP's mean charges of an element differed by 0.01 e in the median, and by about 0.3 e at most, in perchlorates, where our DFT code's match a calculation with all the electrons."}, "notes": ["A Bader charge is not an oxidation state: in a salt it's usually smaller, and in an alloy it also counts how the atoms share the space.", "Our own script averages the atoms' charges, and gives any maximum of the density on a bond between two like atoms of a non-metal or metalloid to those atoms.", "Electrons between the atoms, as in an electride, count as an atom's unless the density has a maximum there.", "The values leave out spin–orbit coupling."], "values": {"mean_charges_e": {"Pd": -0.02, "Pt": -0.2, "Bi": 0.88}, "mean_basin_volumes_Å3": {"Pd": 14.9, "Pt": 16.8, "Bi": 17.0}}, "structure": {"cell": {"a": 8.515, "c": 3.969}, "sites": [["Pd", "8h", 0.3306, 0.3306, 0], ["Pt", "8i", 0.3378, 0, 0], ["Bi", "2a", 0, 0, 0]], "relaxed_in": "r²SCAN", "starting_structure": "a calculated one from the Alexandria database"}, "ground_state": {"method": "r²SCAN", "program": "our DFT code", "energy_above_hull_meV_per_atom": 17, "magnetic_order": "none"}, "run_times": {"this_property": ["Our DFT code, r²SCAN single point with Bader charges (9 atoms, 648 k-points): 25 s on 4 vCPUs (AMD EPYC)."]}}